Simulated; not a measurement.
{"formula": "CdInPS", "space_group": "R3m", "property": "point defect", "of": {"defect": "F on S's site"}, "method": {"name": "r²SCAN+rVV10 supercell at one k-point, searched from several starting structures in PBEsol, corrected for its size, and set against HSE06's band edges", "program": "VASP 6.6.1, with our DFT code for the band edges and the permittivity, and pydefect 0.10.1 for the correction"}, "notes": ["Charges from +1 to −1 were calculated, in a supercell of 48 atoms whose images lie 11.0 Å apart. There, at one mean-value k-point, away from Γ, VASP relaxed 13 defect structures with PBEsol, and then, with r²SCAN+rVV10, the best at each charge that the defect held. A relaxation stops, often at its first step in the second functional, once it is predicted to gain under 4 meV more in the first or 8 meV in the second, and that gain is counted. One that runs out of steps may have up to 50 meV left. The size correction (after Kumagai and Oba) uses a static permittivity of 10.6 to 10.8 by axis.", "Only the nearest neighbours are listed, so longer bonds may be left out.", "The remaining notes are on the crystal's structure and ground state.", "The gap in r²SCAN+rVV10 is typically 20 to 30% too narrow, by our tests."], "structure": {"cell": {"a": 4.148, "c": 20.371}, "sites": [["Cd", "3a", 0, 0, 0], ["In", "3a", 0, 0, 0.4966], ["P", "3a", 0, 0, 0.1242], ["S", "3a", 0, 0, 0.6208]], "relaxed_in": "r²SCAN+rVV10", "starting_structure": "a calculated one, made by putting other elements into a structure from the Materials Project or the Crystallography Open Database and relaxing it with the learned potential PET-OMat"}, "values": {"host_band_gap_eV": 1.58, "stable_charges": [1, -1], "transition_levels": [{"charges": "+1/-1", "above_valence_band_eV": 1.37, "below_conduction_band_eV": 0.21}], "formation_energy_with_fermi_level_at_valence_band_top_eV": {"+1": -0.01, "-1": 2.73}, "formation_energy_with_fermi_level_in_mid_gap_eV": 0.78, "growth_for_these_energies": {"favours_the_defect": "most", "chemical_potentials_from_elements_at_0_K_eV": {"F": -3.79, "S": -1.57}, "in_equilibrium_with": ["the phases into which the crystal would decompose, in its place", "elemental Cd", "solid CdS from the Materials Project", "solid CdF₂ from the Materials Project"]}}, "ground_state": {"method": "r²SCAN+rVV10", "program": "our DFT code", "energy_above_hull_meV_per_atom": 12, "magnetic_order": "none"}, "notes_on_the_results": {"notes": ["Aligned by the mean electrostatic potential, HSE06's valence-band top lies 0.25 eV below r²SCAN+rVV10's, and its conduction-band bottom 0.18 eV above r²SCAN+rVV10's, whose gap is 1.14 eV with the supercell's settings. Unless it is said below, a deep level stays put while those edges move, so its depth changes by that edge's shift.", "The level (+1/−1) takes more than one electron at once (negative U), and there the charge 0 lies 0.19 eV higher by a hydrogen-like estimate.", "At a charge of +1, it has 1 In at 2.24 Å and 2 Cd at 2.46 to 2.51 Å, where S had 1 In at 2.53 Å and 3 Cd at 2.57 Å (of which 1 Cd is now 3.56 Å away), and lies 0.5 Å off the site. At a charge of −1, it has 2 Cd at 2.27 Å and 1 In at 2.45 Å, where S had 1 In at 2.53 Å and 3 Cd at 2.57 Å (of which 1 Cd is now 3.21 Å away), and lies 1.2 Å off the site, and one In atom has moved 0.8 Å towards the defect's site.", "These energies put the crystal 12 meV per atom above its competing phases of other formulas, which is within the functional's error, so it is taken as level with them, which narrows the chemical potentials' range or fixes them.", "F₂ is taken as no richer than at 1000 K and 1 bar, and all else is at 0 K. With the Fermi level less than 0.01 eV above the valence-band top its energy is below zero, so it would form until it had pushed the Fermi level back."], "on_the_method": {"known_error": "Twenty donors' levels were 0.15 eV from measured ones on average, but the seven deeper than 0.1 eV were 0.4 off and the worst 1.4; formation energies were 0.5 eV off for Schottky and Frenkel pairs, nearly all in halides, and a like calculation of neutral oxygen vacancies was 0.8 eV off."}}, "run_times": {"this_property": ["Our DFT code, r²SCAN single point, 2 runs (4 atoms): 5 s (108 k-points) and 9 s (392 k-points) on 4 vCPUs (AMD EPYC).", "Our DFT code, r²SCAN single point with band energies, 2 runs (4 atoms, 108 k-points): 5 s (bands at 3 k-points) and 8 s (bands at 68 k-points) on 4 vCPUs (AMD EPYC).", "Our DFT code, HSE06 single point (4 atoms, 196 k-points): 12 s on 16 vCPUs (AMD EPYC).", "Our DFT code, r²SCAN single point with band energies (4 atoms, 196 k-points, bands at 4 k-points): 5 s on 4 vCPUs (AMD EPYC 9R45).", "Our DFT code, r²SCAN DFPT Γ-point phonons, permittivity and Born charges with their ground state (4 atoms, 256 k-points, 864-point k-mesh for the density and further k-points of its own for the field's response): 62 s on 4 vCPUs (Intel Xeon 6975P-C).", "pydefect, finite-size charge corrections, 13 runs: 2 to 3 s each on 4 vCPUs (AMD EPYC), summing to 31 s.", "Its runs, timed or not, include those on the perfect crystal, and any on an element, but not those behind its hull of competing phases."]}}